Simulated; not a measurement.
{"formula": "CaMg3Au2", "space_group": "Pmc2_1", "property": "Mössbauer parameters", "of": {"nucleus": "197Au"}, "method": {"name": "r²SCAN", "program": "dft", "known_error": "Those of linear gold(I) were 11 to 38% too small, and those of square-planar gold(III) up to 1.9 mm/s off, most of all where the measured one is near zero."}, "notes": ["Spin–orbit coupling is left out, which can move the gradients at and beside Au. In our tests it moved some heavy elements' by next to nothing, and Bi's in Bi₂Se₃ by over half.", "Where the asymmetry is near 1, the signs and Vzz's axis say little.", "The line was fitted to shifts from −1.47 to +2.45 mm/s, so one outside that range may be further off."], "caution": "Some of these results are doubtful; see the notes after them.", "values": {"sites": {"Au1": {"isomer_shift_mm_per_s": null, "quadrupole_splitting_mm_per_s": -0.77, "Vzz_1e21_V_per_m2": -6.34, "asymmetry": 0.97, "Vzz_axis": "at 17° to its shortest bond (to Mg)"}, "Au2": {"isomer_shift_mm_per_s": null, "quadrupole_splitting_mm_per_s": -1.34, "Vzz_1e21_V_per_m2": -12.5, "asymmetry": 0.21, "Vzz_axis": "along b"}}}, "structure": {"cell": {"a": 4.223, "b": 8.509, "c": 7.217}, "sites": [["Ca", "2a", 0, 0.0841, 0], ["Mg", "2a", 0, 0.3206, 0.3899], ["Mg", "2b", 0.5, 0.1974, 0.6721], ["Mg", "2b", 0.5, 0.4239, 0.0625], ["Au", "2a", 0, 0.3834, 0.7651], ["Au", "2b", 0.5, 0.1273, 0.2951]], "relaxed_in": "r²SCAN", "starting_structure": "a calculated one from the Alexandria database"}, "ground_state": {"method": "r²SCAN", "program": "dft", "energy_above_hull_meV_per_atom": 16, "magnetic_order": "none"}, "notes_on_the_results": {"notes": ["The parameters are for atoms at rest. Velocities are for the γ ray of 77.3 keV. The splitting has the sign of eQVzz, for the ground level's tabulated quadrupole moment Q of +547 mb (Stone, IAEA, INDC(NDS)-0833, 2021). A site's number counts its element's sites in the structure's order.", "At Au1 the isomer shift comes out as +6.39 mm/s.", "At Au1, a coarser mesh of k-points changes the quadrupole splitting by 0.04 mm/s.", "At Au2 the isomer shift comes out as +6.67 mm/s.", "By Löwdin's projections in the DFT code, Au1's d orbitals hold 9.82 electrons, and dxy + dx²−y² − (dxz + dyz)/2 − dz² is 0.00, with z along the axis of Vzz; Au2's d orbitals hold 9.77 electrons, and dxy + dx²−y² − (dxz + dyz)/2 − dz² is −0.01, with z along the axis of Vzz. These counts move charge from anions to cations, so they compare only between sites with like neighbours, and to about 0.03 electron. A positive imbalance makes Vzz more positive, but uneven p orbitals, which aren't counted, often outweigh it.", "The isomer shift is against a source in Pt, from the density at the nucleus by a straight line that is fitted to the measured shifts of 12 sites. It misses those by nearly a fifth of their range, so the shift isn't given as a value."]}, "run_times": {"this_property": ["r²SCAN single point with electric field gradients (12 atoms, 720 k-points): 2.6 min on 4 vCPUs (Intel Xeon).", "r²SCAN single point with electric field gradients on a coarser k-mesh as a check (12 atoms, 360 k-points): 67 s on 4 vCPUs (Intel Xeon).", "r²SCAN single point (12 atoms, 320 k-points): 64 s on 4 vCPUs (AMD EPYC).", "Together these used 19 vCPU-minutes."]}}